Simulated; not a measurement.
{"material": "amorphous SiO₂/largely crystalline HfO₂ with an oxide layer of B", "family": "dipole layers between amorphous silica and largely crystalline hafnia", "design": {"dopant": "B", "codopant": null, "share": 50}, "added_cations_1e14_per_cm2": {"B": 7.26}, "method": "Learned potentials made this structure. NEP89 quenched the two films, and PET-MAD relaxed them, and then, with every mass set to 25 u, melted the middle of the stack at 5000 K, held it at 3200 K for 4.5 ps, cooled it to 1400 K in 9 ps and then to 100 K, and relaxed it. r²SCAN at 500 eV (PAW, Γ point, dipole correction) then relaxed it for up to 12 steps, towards 0.12 eV/Å. Atoms tagged 0 stayed where the potentials put them, and those tagged 2 moved as one body. A threshold shift is the vacuum step of a blank, which is the same stack with a layer of HfO₂, less this stack's.", "check_against_measurements": "This method missed its check: for six elements, differences between mean shifts were 0.32 V off, where 0.25 was allowed and predicting no change gives 0.44. That supports a large change's direction, and not its size. The other quantities are unchecked. No measured shift was compared for B.", "limits": "There is no silicon channel, gate metal or fixed charge, and the layer was put at the interface by hand. The potentials have no explicit long-range electrostatics. PET-MAD's energies favour large dipoles more than r²SCAN's do, so it probably exaggerates differences between layers. The slab's free faces can set its gap.", "note": "This is one small glass. Its step scatters by about 0.8 V from glass to glass, so only the mean of many is a prediction. A state's shares are as the DFT code divides it among the atoms, and another division would give other shares.", "caution": "Some of these results are doubtful; see the notes after them.", "zero_of_the_shifts": "The blank only adds HfO₂ to HfO₂, which should shift nothing, yet its vacuum step lies 0.26 ± 0.05 V from that of the stack with no layer, for an unknown cause. So the zero of these shifts is unsure by about that much, and those from the blank were mostly more negative than the measured ones. This layer's mean shift is negative from the blank and positive from the stack with no layer, so the calculation doesn't show which way it moves a threshold.", "threshold_shift_of_all_cells_V": {"mean": -0.07, "standard_error": 0.08, "cells": 127, "mean_from_the_stack_with_no_layer": 0.189}, "r2SCAN": {"vacuum_step_hafnia_less_silica_eV": -1.075, "slab_gap_eV": 3.858, "highest_filled_state_shares": {"Si": 0.0, "O": 0.95, "Hf": 0.05, "B": 0.0}, "lowest_empty_state_shares": {"Si": 0.0, "O": 0.52, "Hf": 0.48, "B": 0.0}, "threshold_shift_V": -0.086, "largest_force_left_eV_per_angstrom": 0.105, "dopants": {"B": {"effective_coordination_number": 3.11, "oxygen_bond_angstrom": 1.383, "share_of_its_oxygens_on_Si": 0.4, "share_of_its_oxygens_on_Hf": 0.45}}, "Si_O_Si_bridges": 43, "oxygens_on_one_Si": 10, "O_O_bonds": 0}, "structure_from_the_learned_potentials": {"cell_angstrom": [10.5, 10.5, 29.0], "elements": "Si Si O O Si O Si O Si Si O O O O O O Si O O Si O O Si O O O O O Si O O O O Si O O Si Si O O Si O Si Si O O Si Si O O O O O O Si O O O O O O O Si O O Si O Si Si O O Si O O O O O O Hf O Hf O O O Hf O O O O O O O Hf O O Hf O O O Hf O Hf Hf Hf Hf O Hf O Hf Hf O Hf O O O O O Hf O O Hf Hf O O Hf Hf O O O O O O O O O Hf Hf O O O Hf O Hf Hf B B O B O B O B O O O B B O O O B O O O", "tags": "01010000111000011101111001001111111001100001110001010110001110011110111022211112211121111122122211112122122121122121211221212111121112221121111211111111111111111111", "positions_angstrom": [[4.026, 0.804, 6.19], [8.819, 4.076, 10.344], [7.85, 9.579, 5.344], [7.792, 6.932, 9.921], [6.425, 9.243, 6.102], [7.815, 1.216, 8.558], [9.622, 6.257, 6.02], [5.628, 2.714, 8.838], [4.534, 8.255, 11.195], [2.652, 2.669, 10.575], [1.62, 6.643, 12.141], [0.784, 2.546, 5.499], [5.471, 4.987, 5.551], [0.204, 5.222, 5.319], [9.85, 6.064, 7.638], [5.736, 8.388, 10.127], [6.879, 1.961, 9.668], [2.058, 10.088, 9.765], [6.724, 6.075, 7.612], [7.007, 5.786, 9.12], [10.307, 4.354, 9.745], [3.601, 3.911, 10.215], [1.761, 3.098, 13.256], [9.876, 7.841, 5.672], [8.093, 5.905, 5.51], [3.752, 8.562, 15.228], [2.8, 4.302, 5.439], [1.184, 4.244, 7.512], [6.375, 7.316, 13.16], [6.091, 0.939, 10.662], [1.545, 6.167, 9.31], [2.073, 2.07, 9.201], [3.35, 3.158, 13.598], [4.754, 4.083, 9.121], [5.611, 5.299, 9.78], [3.598, 0.368, 7.724], [8.024, 10.09, 8.468], [1.724, 7.126, 10.57], [4.951, 7.199, 12.37], [4.524, 2.376, 6.034], [1.084, 0.961, 5.803], [5.212, 10.276, 5.718], [9.383, 9.387, 5.914], [7.291, 8.306, 10.593], [8.59, 4.985, 11.672], [3.535, 1.501, 11.255], [1.238, 4.073, 5.9], [2.177, 0.593, 8.512], [4.113, 4.438, 7.691], [1.895, 9.0, 12.512], [6.049, 7.687, 5.703], [3.226, 7.733, 10.424], [2.629, 0.649, 5.322], [8.168, 9.504, 9.967], [4.884, 0.77, 11.727], [6.734, 9.429, 7.704], [9.28, 9.691, 7.519], [1.032, 0.646, 7.39], [8.023, 2.67, 10.626], [1.585, 3.221, 11.648], [0.555, 8.279, 10.486], [10.432, 10.447, 5.221], [4.257, 4.004, 6.134], [4.471, 9.718, 11.898], [7.963, 4.517, 9.051], [1.228, 9.634, 11.094], [0.49, 0.434, 11.685], [0.467, 5.274, 8.532], [4.508, 2.244, 14.277], [7.34, 8.27, 12.223], [3.74, 1.257, 15.282], [6.55, 6.152, 6.017], [5.514, 9.727, 22.967], [7.98, 8.308, 21.624], [2.964, 9.851, 23.08], [1.06, 4.293, 14.063], [4.107, 1.183, 17.942], [0.211, 1.133, 20.998], [2.878, 2.861, 17.674], [10.487, 9.878, 23.123], [9.816, 1.304, 22.77], [4.468, 6.466, 18.413], [0.277, 8.133, 21.144], [8.997, 5.127, 18.166], [9.582, 4.641, 22.637], [2.298, 6.886, 16.509], [5.636, 3.188, 15.022], [10.254, 7.855, 17.974], [4.263, 3.302, 19.145], [0.25, 4.658, 20.964], [3.075, 6.508, 23.008], [8.004, 4.456, 21.453], [5.627, 1.658, 19.112], [0.579, 2.967, 22.917], [8.448, 6.334, 23.098], [6.735, 9.912, 21.397], [6.858, 3.236, 19.339], [1.751, 9.097, 16.32], [5.396, 4.984, 21.006], [1.01, 5.592, 15.514], [5.543, 1.252, 21.161], [5.496, 8.098, 18.768], [4.219, 8.19, 22.518], [1.908, 2.963, 21.391], [7.553, 10.191, 17.146], [2.731, 8.217, 21.104], [1.62, 9.914, 21.474], [9.707, 6.293, 15.661], [4.27, 1.004, 22.771], [0.329, 0.988, 18.747], [6.862, 6.482, 19.5], [9.641, 7.983, 22.675], [0.388, 6.394, 22.979], [5.388, 8.3, 20.808], [2.809, 4.755, 21.164], [1.679, 1.221, 17.255], [5.796, 1.694, 23.779], [5.516, 4.92, 18.967], [6.841, 1.564, 17.411], [8.666, 2.914, 23.479], [6.945, 6.282, 21.581], [0.315, 4.547, 18.897], [8.054, 0.824, 22.049], [1.609, 2.919, 19.333], [4.338, 4.891, 22.672], [8.796, 6.905, 17.292], [7.216, 8.172, 17.495], [6.449, 10.151, 19.278], [1.481, 6.285, 19.289], [3.495, 2.968, 22.842], [1.364, 9.828, 19.372], [9.7, 2.759, 18.69], [1.298, 4.335, 17.107], [5.567, 6.72, 22.955], [2.749, 1.099, 21.25], [1.702, 6.418, 21.41], [8.068, 3.226, 17.624], [9.232, 0.118, 18.081], [6.027, 4.247, 23.459], [6.353, 4.437, 16.978], [3.377, 10.329, 16.617], [4.049, 4.042, 16.54], [1.75, 8.051, 18.292], [6.856, 2.761, 22.539], [5.344, 3.913, 16.149], [7.976, 4.918, 12.904], [1.05, 1.682, 13.662], [1.755, 7.715, 13.004], [8.313, 10.175, 15.362], [2.386, 8.007, 15.592], [8.518, 1.6, 13.948], [0.37, 0.677, 13.05], [7.094, 5.89, 13.338], [5.32, 1.408, 13.147], [5.482, 9.656, 16.262], [8.955, 0.375, 14.408], [8.512, 2.839, 14.516], [3.688, 8.945, 18.202], [8.246, 3.902, 13.723], [10.061, 10.358, 13.789], [5.143, 8.691, 15.342], [6.065, 7.984, 14.616], [1.74, 7.427, 14.358], [8.811, 3.023, 15.826]]}, "structure_after_r2SCAN": {"cell_angstrom": [10.5, 10.5, 29.0], "elements": "Si Si O O Si O Si O Si Si O O O O O O Si O O Si O O Si O O O O O Si O O O O Si O O Si Si O O Si O Si Si O O Si Si O O O O O O Si O O O O O O O Si O O Si O Si Si O O Si O O O O O O Hf O Hf O O O Hf O O O O O O O Hf O O Hf O O O Hf O Hf Hf Hf Hf O Hf O Hf Hf O Hf O O O O O Hf O O Hf Hf O O Hf Hf O O O O O O O O O Hf Hf O O O Hf O Hf Hf B B O B O B O B O O O B B O O O B O O O", "tags": "01010000111000011101111001001111111001100001110001010110001110011110111022211112211121111122122211112122122121122121211221212111121112221121111211111111111111111111", "positions_angstrom": [[4.026, 0.804, 6.19], [8.844, 4.049, 10.337], [7.85, 9.579, 5.344], [7.826, 6.907, 9.911], [6.425, 9.243, 6.102], [7.815, 1.216, 8.558], [9.622, 6.257, 6.02], [5.628, 2.714, 8.838], [4.551, 8.229, 11.12], [2.668, 2.658, 10.558], [1.639, 6.585, 12.052], [0.784, 2.546, 5.499], [5.471, 4.987, 5.551], [0.204, 5.222, 5.319], [9.85, 6.064, 7.638], [5.764, 8.376, 10.07], [6.874, 1.956, 9.678], [2.064, 10.077, 9.752], [6.724, 6.075, 7.612], [7.028, 5.767, 9.11], [10.326, 4.356, 9.744], [3.615, 3.908, 10.223], [1.711, 3.052, 13.214], [9.876, 7.841, 5.672], [8.093, 5.905, 5.51], [3.702, 8.42, 15.092], [2.8, 4.302, 5.439], [1.184, 4.244, 7.512], [6.355, 7.218, 13.069], [6.091, 0.982, 10.736], [1.583, 6.159, 9.248], [2.091, 2.072, 9.183], [3.281, 3.118, 13.641], [4.761, 4.083, 9.118], [5.635, 5.286, 9.778], [3.598, 0.368, 7.724], [8.024, 10.09, 8.468], [1.747, 7.114, 10.504], [4.944, 7.135, 12.258], [4.524, 2.376, 6.034], [1.084, 0.961, 5.803], [5.212, 10.276, 5.718], [9.383, 9.387, 5.914], [7.31, 8.282, 10.566], [8.653, 4.906, 11.695], [3.536, 1.492, 11.255], [1.238, 4.073, 5.9], [2.177, 0.593, 8.512], [4.113, 4.438, 7.691], [1.856, 8.933, 12.494], [6.049, 7.687, 5.703], [3.235, 7.74, 10.349], [2.629, 0.649, 5.322], [8.177, 9.498, 9.964], [4.857, 0.738, 11.758], [6.734, 9.429, 7.704], [9.28, 9.691, 7.519], [1.032, 0.646, 7.39], [8.041, 2.651, 10.614], [1.573, 3.18, 11.61], [0.561, 8.251, 10.433], [10.432, 10.447, 5.221], [4.257, 4.004, 6.134], [4.465, 9.676, 11.846], [7.979, 4.496, 9.049], [1.229, 9.595, 11.068], [0.489, 0.399, 11.634], [0.467, 5.274, 8.532], [4.45, 2.242, 14.347], [7.332, 8.212, 12.191], [3.735, 1.466, 15.575], [6.55, 6.152, 6.017], [5.647, 9.397, 22.819], [8.113, 7.978, 21.477], [3.098, 9.521, 22.932], [0.946, 4.248, 13.947], [4.079, 0.804, 18.026], [0.333, 0.808, 20.852], [3.017, 2.552, 17.506], [10.62, 9.549, 22.975], [9.949, 0.974, 22.622], [4.464, 6.222, 18.518], [0.405, 7.79, 20.994], [9.138, 4.759, 18.176], [9.716, 4.312, 22.49], [2.335, 6.663, 16.388], [5.637, 3.219, 14.928], [10.27, 7.516, 18.006], [4.331, 2.964, 19.078], [0.393, 4.318, 20.833], [3.209, 6.178, 22.86], [8.137, 4.126, 21.306], [5.7, 1.35, 19.002], [0.713, 2.637, 22.769], [8.582, 6.004, 22.95], [6.869, 9.582, 21.249], [6.906, 2.965, 19.205], [1.733, 8.868, 16.286], [5.528, 4.698, 20.838], [0.931, 5.425, 15.488], [5.677, 0.922, 21.014], [5.566, 7.824, 18.655], [4.352, 7.861, 22.371], [2.042, 2.633, 21.243], [7.574, 9.953, 16.945], [2.865, 7.888, 20.956], [1.754, 9.584, 21.326], [9.623, 6.03, 15.778], [4.404, 0.674, 22.623], [0.392, 0.655, 18.589], [7.038, 6.2, 19.254], [9.774, 7.653, 22.527], [0.522, 6.064, 22.831], [5.535, 7.97, 20.684], [2.942, 4.426, 21.016], [1.719, 0.938, 17.122], [5.93, 1.365, 23.631], [5.518, 4.603, 18.773], [6.874, 1.316, 17.291], [8.8, 2.584, 23.331], [7.078, 5.953, 21.433], [0.467, 4.201, 18.772], [8.188, 0.494, 21.902], [1.737, 2.581, 19.173], [4.472, 4.562, 22.525], [8.724, 6.585, 17.458], [7.194, 7.951, 17.295], [6.548, 9.844, 19.144], [1.592, 5.942, 19.159], [3.628, 2.638, 22.694], [1.464, 9.52, 19.236], [9.805, 2.41, 18.596], [1.421, 4.057, 16.946], [5.701, 6.39, 22.807], [2.882, 0.77, 21.102], [1.836, 6.088, 21.262], [8.187, 2.94, 17.566], [9.298, -0.176, 17.826], [6.16, 3.917, 23.311], [6.647, 4.35, 16.859], [3.365, 10.097, 16.58], [4.361, 3.987, 16.776], [1.8, 7.73, 18.217], [6.989, 2.431, 22.392], [5.556, 3.873, 16.123], [7.989, 4.842, 12.898], [1.036, 1.624, 13.625], [1.716, 7.628, 12.949], [8.15, 10.103, 15.106], [2.354, 7.821, 15.506], [8.462, 1.558, 13.744], [0.348, 0.633, 12.995], [7.045, 5.788, 13.23], [5.158, 1.261, 13.266], [5.442, 9.585, 16.054], [8.86, 0.317, 14.218], [8.533, 2.735, 14.433], [3.769, 8.656, 18.022], [8.259, 3.903, 13.804], [10.023, 10.312, 13.705], [5.094, 8.58, 15.194], [6.016, 7.839, 14.523], [1.651, 7.297, 14.29], [8.899, 2.758, 15.741]]}, "notes_on_the_results": {"known_limit": "The melt's height was fixed by an assumed volume for each oxide, mostly near its crystal's, so the added thickness largely repeats that input, and says little about which volumes suit a glass. Also, the blank's own HfO₂ opens about two Si–O–Si bridges a cell, and leaves about four more oxygens on one Si, so a gain in bridges against the blank needn't mean that a layer makes any. "}, "run_times": ["melt and quench of 2 cells with the learned potential PET-MAD, 64 runs (164 atoms): 2,351 to 4,803 s each on 4 vCPUs (AMD EPYC, Intel Xeon).", "r²SCAN relaxation, 128 runs (164 atoms): 96 to 655 s each on 16 vCPUs (AMD EPYC, Intel Xeon).", "HSE06 single point, 4 runs (164 atoms): 414 to 902 s each on 16 vCPUs (AMD EPYC, Intel Xeon)."]}